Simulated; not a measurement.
{"material": "amorphous SiO₂/largely crystalline HfO₂ with an oxide layer of 50% Nd and 50% U, at 3.6×10¹⁴ cations/cm²", "family": "thinner and thicker dipole layers between amorphous silica and largely crystalline hafnia", "design": {"dopant": "U", "codopant": "Nd", "share": 50, "cations": 4}, "added_cations_1e14_per_cm2": {"Nd": 1.81, "U": 1.81}, "method": "Learned potentials made this structure. NEP89 quenched the two films, and PET-MAD relaxed them, and then, with every mass set to 25 u, melted the middle of the stack at 5000 K, held it at 3200 K for 4.5 ps, cooled it to 1400 K in 9 ps and then to 100 K, and relaxed it. r²SCAN in our DFT code at 500 eV (PAW, Γ point, dipole correction) then relaxed it for up to 12 steps, towards 0.12 eV/Å. Atoms tagged 0 stayed where the potentials put them, and those tagged 2 moved as one body. The undoped stacks' and crystalline oxides' values were calculated beforehand in our DFT code, with the same PAW files. A threshold shift is the vacuum step of a blank, which is the same stack with a layer of HfO₂, less this stack's. The learned potential is poor for open 4f shells, so it melted La in place of Nd, and only the DFT relaxation tells the two apart. There Nd is trivalent, with its 4f electrons held in the core, so their levels are left out of the gap. The blank's layer has as many cations as this one. What HSE06 adds to the blank is taken from a blank with eight. No cell was tested for whether bonds still join the silica to the hafnia.", "check_against_measurements": "At this dose the method failed its check. With La, Al and Y, mean shifts from the blank were 0.165 V off, where predicting no shift gives 0.166, though the three came out in the measured order. From the stack with no layer, which wasn't the check's zero, they were 0.05 V off. The measured values were interpolated or scaled from other doses, and the other elements and quantities are unchecked at this one. No measured shift was compared for Nd. No measured shift was compared for U.", "limits": "There is no silicon channel, gate metal or fixed charge, and the layer was put at the interface by hand. The potentials have no explicit long-range electrostatics. PET-MAD's energies favour large dipoles more than r²SCAN's do, so it probably exaggerates differences between layers. The slab's free faces can set its gap. The melt's height is fixed by an assumed volume for each oxide, which the added thickness mostly repeats.", "note": "This is one small glass. Its step scatters from glass to glass by 0.6 to 1.2 V, depending on the layer, so only the mean of many is a prediction. A state's shares are as our DFT code divides it among the atoms, and another division would give other shares.", "caution": "Some of these results are doubtful; see the notes after them.", "zero_of_the_shifts": "The blank only adds HfO₂ to HfO₂, which should shift nothing, yet its vacuum step lies 0.21 ± 0.05 V from that of the stack with no layer, for an unknown cause. So the zero of these shifts is unsure by about that much, and those from the blank were mostly more negative than the measured ones.", "threshold_shift_of_all_cells_V": {"mean": -0.228, "standard_error": 0.063, "cells": 125, "mean_from_the_stack_with_no_layer": -0.016}, "r2SCAN": {"vacuum_step_hafnia_less_silica_eV": -1.789, "slab_gap_eV": 0.984, "highest_filled_state_shares": {"O": 0.94, "Si": 0.0, "Hf": 0.06, "U": 0.0, "Nd": 0.0}, "lowest_empty_state_shares": {"O": 0.11, "Si": 0.0, "Hf": 0.0, "U": 0.89, "Nd": 0.0}, "threshold_shift_V": -0.09, "largest_force_left_eV_per_angstrom": 0.12, "dopants": {"Nd": {"effective_coordination_number": 3.9, "oxygen_bond_angstrom": 2.262, "share_of_its_oxygens_on_Si": 0.5, "share_of_its_oxygens_on_Hf": 0.25}, "U": {"effective_coordination_number": 4.34, "oxygen_bond_angstrom": 1.996, "share_of_its_oxygens_on_Si": 0.4, "share_of_its_oxygens_on_Hf": 0.4}}, "Si_O_Si_bridges": 42, "oxygens_on_one_Si": 12, "O_O_bonds": 0}, "structure_from_the_learned_potentials": {"cell_angstrom": [10.5, 10.5, 28.0], "elements": "O Si Si O O Si Si O O Si O O O O O O Si Si O O O O O Si O O O O O Si O O Si Si Si O O O O O Si O Si O O Si O Si O O O O O O Si Si Si O Si O Si O O O O O Si Si Si O O O O O Hf O O O O O Hf O Hf O Hf O O O O Hf O O O O O Hf O Hf Hf O Hf O O Hf Hf O O O O Hf O O Hf O O Hf Hf O Hf Hf O Hf Hf O O O Hf O O O O Hf O Hf O O Hf Hf O O O O O O O U O O U O Nd O O O Nd O O", "tags": "1000100101101101111100110000111110100111001011001001100111001011001001112222122121212212112222211222212112121122122112121111112121122112221111111111111111111", "positions_angstrom": [[2.629, 1.818, 12.962], [0.858, 0.258, 6.426], [0.683, 7.931, 6.078], [0.767, 7.976, 7.708], [4.479, 4.7, 12.259], [5.648, 7.048, 6.333], [1.409, 3.101, 6.491], [2.393, 6.702, 14.59], [6.904, 7.275, 5.28], [2.644, 2.591, 9.306], [9.237, 9.722, 12.266], [8.52, 2.298, 7.954], [1.605, 2.331, 10.535], [5.388, 1.991, 12.46], [2.857, 6.079, 7.798], [3.452, 9.334, 13.657], [1.51, 5.415, 14.193], [1.4, 1.601, 11.926], [7.82, 7.96, 11.041], [2.236, 8.872, 9.673], [10.346, 3.455, 6.233], [1.143, 9.414, 5.544], [4.224, 1.986, 15.2], [7.754, 9.024, 12.267], [4.306, 6.373, 5.677], [8.108, 4.556, 6.732], [7.948, 8.412, 7.365], [8.141, 2.042, 5.48], [6.6, 10.168, 11.96], [7.804, 2.709, 9.397], [1.136, 5.457, 12.623], [9.534, 5.977, 11.178], [5.157, 5.944, 11.4], [8.178, 8.204, 5.744], [6.683, 1.291, 11.8], [1.36, 10.481, 7.949], [1.685, 6.778, 5.55], [3.332, 4.053, 9.53], [6.125, 9.447, 9.285], [0.654, 7.901, 11.838], [8.206, 0.493, 6.034], [6.148, 6.028, 7.481], [9.119, 2.827, 12.152], [6.993, 0.261, 7.129], [3.573, 3.506, 17.799], [0.083, 9.366, 11.442], [1.627, 2.932, 8.078], [8.802, 3.104, 6.557], [10.19, 9.414, 9.852], [5.395, 8.51, 7.062], [6.852, 3.969, 8.983], [8.906, 3.143, 10.56], [4.265, 6.312, 10.081], [9.749, 0.4, 6.548], [2.838, 5.842, 6.204], [0.601, 6.34, 11.382], [8.08, 6.432, 10.61], [6.739, 5.644, 11.15], [6.639, 9.308, 7.797], [1.596, 1.596, 5.858], [9.052, 4.669, 14.648], [2.412, 4.269, 5.918], [4.982, 7.258, 12.321], [6.886, 1.627, 10.2], [9.667, 7.594, 5.555], [8.064, 9.692, 5.039], [2.965, 5.618, 9.356], [0.899, 9.18, 8.799], [7.376, 5.182, 8.049], [8.237, 6.149, 9.021], [8.977, 3.654, 15.946], [1.562, 5.99, 10.123], [4.639, 6.572, 21.149], [4.309, 8.321, 22.96], [3.16, 10.072, 22.534], [7.118, 4.822, 22.914], [8.626, 1.701, 18.123], [9.562, 8.324, 22.958], [7.161, 10.075, 20.955], [8.48, 9.003, 16.309], [0.497, 1.322, 21.428], [8.659, 4.652, 18.77], [5.754, 4.821, 21.436], [8.787, 6.533, 17.036], [3.164, 3.071, 22.532], [1.866, 4.827, 22.91], [8.643, 8.059, 19.154], [7.166, 6.566, 20.953], [3.724, 6.307, 17.747], [9.804, 8.272, 17.659], [4.637, 3.072, 21.141], [4.635, 10.074, 21.15], [9.888, 6.575, 21.145], [1.864, 1.322, 22.9], [9.561, 4.827, 22.961], [1.902, 10.286, 18.79], [3.291, 1.294, 19.346], [8.417, 6.572, 22.538], [5.752, 1.324, 21.439], [9.559, 1.318, 22.956], [8.415, 3.073, 22.543], [5.338, 7.98, 15.503], [1.911, 3.076, 20.948], [1.969, 2.881, 18.832], [5.0, 4.81, 17.132], [7.167, 3.072, 20.956], [5.928, 1.554, 19.288], [9.887, 3.076, 21.152], [0.642, 1.361, 19.301], [7.422, 7.521, 15.485], [9.881, 10.072, 21.139], [7.12, 8.321, 22.906], [10.132, 4.951, 17.418], [1.911, 10.069, 20.947], [1.916, 6.571, 20.948], [7.188, 3.078, 18.869], [7.449, 6.522, 18.86], [4.306, 1.326, 22.96], [4.894, 8.231, 17.605], [3.163, 6.571, 22.536], [2.489, 0.957, 17.138], [4.581, 1.504, 17.73], [2.092, 6.804, 18.834], [5.004, 10.171, 17.156], [1.063, 4.855, 19.143], [2.372, 4.082, 14.456], [0.502, 4.826, 21.433], [3.093, 8.633, 18.42], [1.868, 8.324, 22.905], [0.6, 3.12, 17.278], [0.796, 8.401, 19.306], [8.415, 10.071, 22.536], [7.117, 1.326, 22.915], [4.079, 7.604, 14.026], [5.915, 8.003, 19.252], [4.308, 4.818, 22.955], [0.501, 8.325, 21.43], [5.749, 8.323, 21.436], [0.752, 6.714, 17.364], [6.078, 3.025, 17.188], [6.02, 4.801, 19.199], [0.152, 1.212, 15.081], [0.076, 5.308, 15.036], [0.299, 10.087, 17.322], [3.675, 1.38, 9.291], [4.212, 3.291, 13.749], [6.294, 6.52, 17.151], [4.938, 4.726, 15.123], [9.826, 1.446, 16.697], [7.966, 1.805, 12.631], [4.146, 9.866, 10.238], [9.031, 4.066, 13.171], [7.945, 5.804, 14.644], [0.029, 2.17, 12.503], [2.476, 0.357, 14.906], [1.225, 10.471, 11.842], [7.455, 8.361, 13.681]]}, "structure_after_r2SCAN": {"cell_angstrom": [10.5, 10.5, 28.0], "elements": "O Si Si O O Si Si O O Si O O O O O O Si Si O O O O O Si O O O O O Si O O Si Si Si O O O O O Si O Si O O Si O Si O O O O O O Si Si Si O Si O Si O O O O O Si Si Si O O O O O Hf O O O O O Hf O Hf O Hf O O O O Hf O O O O O Hf O Hf Hf O Hf O O Hf Hf O O O O Hf O O Hf O O Hf Hf O Hf Hf O Hf Hf O O O Hf O O O O Hf O Hf O O Hf Hf O O O O O O O U O O U O Nd O O O Nd O O", "tags": "1000100101101101111100110000111110100111001011001001100111001011001001112222122121212212112222211222212112121122122112121111112121122112221111111111111111111", "positions_angstrom": [[2.65, 1.914, 12.912], [0.858, 0.258, 6.426], [0.683, 7.931, 6.078], [0.767, 7.976, 7.708], [4.477, 4.835, 12.238], [5.648, 7.048, 6.333], [1.409, 3.101, 6.491], [2.41, 6.749, 14.538], [6.904, 7.275, 5.28], [2.639, 2.614, 9.306], [9.222, 9.783, 12.239], [8.52, 2.298, 7.954], [1.57, 2.335, 10.5], [5.417, 2.098, 12.41], [2.857, 6.079, 7.798], [3.407, 9.426, 13.674], [1.518, 5.472, 14.143], [1.391, 1.655, 11.908], [7.827, 8.037, 10.959], [2.223, 8.884, 9.694], [10.346, 3.455, 6.233], [1.143, 9.414, 5.544], [4.291, 2.083, 15.117], [7.743, 9.08, 12.196], [4.306, 6.373, 5.677], [8.108, 4.556, 6.732], [7.948, 8.412, 7.365], [8.141, 2.042, 5.48], [6.566, 10.22, 11.939], [7.818, 2.724, 9.382], [1.134, 5.49, 12.581], [9.526, 6.044, 11.17], [5.159, 6.067, 11.348], [8.178, 8.204, 5.744], [6.697, 1.334, 11.764], [1.36, 10.481, 7.949], [1.685, 6.778, 5.55], [3.297, 4.08, 9.572], [6.11, 9.452, 9.279], [0.648, 7.952, 11.858], [8.206, 0.493, 6.034], [6.148, 6.028, 7.481], [9.125, 2.877, 12.126], [6.993, 0.261, 7.129], [3.608, 3.618, 17.698], [0.084, 9.415, 11.441], [1.627, 2.932, 8.078], [8.802, 3.104, 6.557], [10.196, 9.451, 9.853], [5.395, 8.51, 7.062], [6.852, 3.969, 8.983], [8.918, 3.18, 10.537], [4.266, 6.355, 10.026], [9.749, 0.4, 6.548], [2.838, 5.842, 6.204], [0.594, 6.4, 11.362], [8.086, 6.495, 10.576], [6.734, 5.734, 11.136], [6.639, 9.308, 7.797], [1.596, 1.596, 5.858], [9.049, 4.73, 14.603], [2.412, 4.269, 5.918], [4.951, 7.403, 12.234], [6.906, 1.636, 10.174], [9.667, 7.594, 5.555], [8.064, 9.692, 5.039], [2.95, 5.644, 9.352], [0.899, 9.18, 8.799], [7.376, 5.182, 8.049], [8.249, 6.152, 9.004], [8.969, 3.727, 15.909], [1.554, 6.054, 10.106], [4.664, 6.713, 21.046], [4.334, 8.462, 22.856], [3.185, 10.213, 22.43], [7.142, 4.963, 22.81], [8.676, 1.821, 18.048], [9.587, 8.466, 22.854], [7.185, 10.216, 20.851], [8.507, 9.115, 16.191], [0.521, 1.463, 21.324], [8.684, 4.786, 18.69], [5.778, 4.962, 21.332], [8.815, 6.657, 16.959], [3.188, 3.213, 22.428], [1.89, 4.968, 22.806], [8.667, 8.211, 19.048], [7.191, 6.707, 20.849], [3.747, 6.425, 17.674], [9.826, 8.4, 17.552], [4.661, 3.213, 21.037], [4.66, 10.216, 21.046], [9.912, 6.717, 21.041], [1.889, 1.463, 22.796], [9.586, 4.968, 22.857], [1.943, 10.409, 18.698], [3.32, 1.428, 19.253], [8.441, 6.713, 22.434], [5.776, 1.465, 21.335], [9.584, 1.459, 22.852], [8.439, 3.214, 22.439], [5.339, 8.061, 15.413], [1.936, 3.217, 20.844], [2.011, 3.017, 18.742], [5.03, 4.932, 17.093], [7.191, 3.214, 20.852], [5.971, 1.687, 19.188], [9.912, 3.217, 21.048], [0.666, 1.497, 19.162], [7.44, 7.613, 15.412], [9.906, 10.213, 21.036], [7.145, 8.463, 22.802], [10.163, 5.087, 17.346], [1.936, 10.21, 20.843], [1.94, 6.713, 20.844], [7.228, 3.214, 18.776], [7.483, 6.67, 18.777], [4.33, 1.468, 22.856], [4.915, 8.358, 17.506], [3.188, 6.712, 22.432], [2.532, 1.076, 17.047], [4.636, 1.627, 17.649], [2.105, 6.946, 18.729], [5.033, 10.295, 17.053], [1.087, 4.994, 19.041], [2.392, 4.132, 14.398], [0.527, 4.967, 21.329], [3.108, 8.76, 18.285], [1.892, 8.465, 22.801], [0.645, 3.258, 17.18], [0.818, 8.545, 19.198], [8.439, 10.212, 22.432], [7.142, 1.467, 22.811], [4.062, 7.707, 13.959], [5.941, 8.137, 19.144], [4.332, 4.959, 22.851], [0.525, 8.467, 21.326], [5.774, 8.464, 21.332], [0.781, 6.846, 17.254], [6.117, 3.153, 17.101], [6.038, 4.926, 19.092], [0.251, 1.365, 15.069], [0.084, 5.359, 14.985], [0.337, 10.213, 17.213], [3.687, 1.418, 9.316], [4.246, 3.4, 13.678], [6.321, 6.637, 17.067], [4.971, 4.784, 15.043], [9.896, 1.576, 16.663], [7.985, 1.834, 12.592], [4.131, 9.903, 10.166], [8.989, 4.121, 13.132], [7.954, 5.874, 14.609], [0.047, 2.266, 12.511], [2.515, 0.549, 14.834], [1.208, 10.528, 11.882], [7.442, 8.387, 13.592]]}, "notes_on_the_results": {"known_limit": "Where our DFT code holds a lanthanide's 4f shell in the core, it uses pslibrary's PAW files with an added f projector. That projector was set by agreement with VASP, so a repeat in VASP isn't wholly independent. "}, "run_times": ["melt and quench of 2 cells with the learned potential PET-MAD, 64 runs (157 atoms): 1,991 to 5,179 s each on 4 vCPUs (AMD EPYC, Intel Xeon).", "r²SCAN relaxation in our DFT code, 126 runs (157 atoms): 367 to 2,082 s each on 16 vCPUs (AMD EPYC, Intel Xeon).", "HSE06 single point in our DFT code, 4 runs (157 atoms): 545 to 947 s each on 16 vCPUs (AMD EPYC)."]}